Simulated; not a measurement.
{"formula": "Tl2SnTe5", "space_group": "I4/mcm", "property": "relaxed structure and formation energy", "method": {"name": "r²SCAN+rVV10", "program": "our DFT code"}, "notes": ["A learned potential took the relaxation's first steps, and DFT finished it. No distortion of lower symmetry was looked for, except any that an order of spins or orbitals brings, so the crystal may be unstable against one.", "The values with spin–orbit coupling rest on a further run, with no atom moved. All the others leave it out. In our tests on six compounds, our DFT code and VASP differed by 0.01 eV per atom on average in the coupling's effect on the formation energy.", "The hull is built from a list of measured and predicted phases of these elements, in the same method. Most of those were relaxed by a learned potential and then loosely by DFT, which in a few left the potential's cell as it was.", "Without spin–orbit coupling, which lowers free atoms of Tl, Pb, Bi and Po, the cohesive energy is too high.", "A label such as Tl1 counts that element's sites, in the structure's order.", "The formation energy is relative to hcp Tl, grey Sn and trigonal Te.", "Our list of phases has no other structure of this formula, so none was compared."], "caution": "Some of these results are doubtful; see the notes after them.", "structure": {"cell": {"a": 8.376, "c": 15.229}, "sites": [["Tl", "4a", 0, 0, 0.25], ["Tl", "4c", 0, 0, 0], ["Sn", "4b", 0, 0.5, 0.25], ["Te", "4d", 0, 0.5, 0], ["Te", "16l", 0.185, 0.685, 0.1354]], "relaxed_in": "r²SCAN+rVV10", "before_relaxation": {"source": "a calculated one from the Materials Project", "space_group": "I4/mcm", "cell": {"a": 8.528, "c": 15.325}, "sites": [["Tl", "4a", 0, 0, 0.25], ["Tl", "4c", 0, 0, 0], ["Sn", "4b", 0, 0.5, 0.25], ["Te", "4d", 0, 0.5, 0], ["Te", "16l", 0.1816, 0.6816, 0.1358]]}}, "values": {"formation_energy_eV_per_atom": -0.237, "energy_above_hull_meV_per_atom": 0, "cohesive_energy_eV_per_atom": 2.82, "band_gap_eV": 0.0, "states_at_fermi_level_per_eV_per_atom": 0.02, "unenhanced_sommerfeld_coefficient_mJ_per_K2_per_mol_of_atoms": 0.05, "density_g_per_cm3": 7.25, "volume_Å3_per_atom": 33.39, "magnetic_order": "none", "formation_energy_with_spin_orbit_eV_per_atom": -0.199, "band_gap_with_spin_orbit_eV": 0.0, "states_at_fermi_level_with_spin_orbit_per_eV_per_atom": 0.03, "dimensions_of_bonding": 3, "is_polar": false, "nearest_neighbours_Å": {"Sn–Te": 2.8, "Te–Te": 3.01, "Tl–Te": 3.52}, "neighbours": {"Tl1": "8 Te at 3.52 Å", "Tl2": "12 Te (8 at 3.69 and 4 at 4.19 Å) and 2 Tl at 3.81 Å", "Sn": "4 Te at 2.80 Å [SnTe₄ tetrahedron, angles 103 to 113°]", "Te1": "4 Te at 3.01 Å and 4 Tl at 4.19 Å", "Te2": "1 Sn at 2.80 Å, 1 Te at 3.01 Å (Sn–Te–Te 82°) and 4 Tl (2 at 3.52 and 2 at 3.69 Å)"}, "lowest_mixture_of_other_formulas": [{"formula": "Tl2SnTe3", "space_group": "Pnma", "share_of_atoms": 0.75, "formation_energy_eV_per_atom": -0.316, "structure_is_from": "the Materials Project"}, {"formula": "Te", "share_of_atoms": 0.25}], "energy_above_that_mixture_meV_per_atom": -1}, "measured": ["Measured on Tl2SnTe5 (phase not stated): band gap 0.25 eV (Seebeck curve shape).", "Measured: density 7.4 g/cm³ (tetragonal, X-ray density).", "Measured: density 7.54 g/cm³ (tetragonal, directly measured density)."], "notes_on_the_results": {"notes": ["The states at the Fermi level are averaged over about 0.1 eV. Its bands overlap so little that this average may be what gives it most of them, so they and the Sommerfeld coefficient are only rough.", "Through its 8 Te, Tl1 shares faces with 2 Tl, edges with 4 Tl and 4 Sn, and corners with 8 Tl. Through its 12 Te, Tl2 shares faces with 6 Tl, and corners with 12 Tl and 8 Sn. Through its 4 Te, Sn shares edges with 4 Tl, and corners with 8 Tl.", "The relaxed crystal is itself among the listed phases, one from the Materials Project, and the Materials Project or the COD lists a sample in its space group.", "No moments survive from a start with parallel spins.", "Any gap is under 0.05 eV, as the valence and conduction bands touch or nearly do. They are at most 0.02 eV apart.", "With spin–orbit coupling it has no gap, as the valence and conduction bands touch.", "Its bands, in r²SCAN+rVV10, touch or overlap only slightly, and that functional can close a real gap."], "on_the_method": {"known_error": "On compounds with a large volume per atom in our tests, it missed measured formation enthalpies by 0.06 eV per atom and volumes by 1.7% on average. Its competing phases and elements may have used any of our builds. Put on one zero, their energies agreed within 0.13 meV per atom in nine of ten, but about one magnetic run in fifty ended in another state."}}, "run_times": {"relaxation_and_ground_state": ["Our DFT code, r²SCAN+rVV10 single point, 3 runs (16 atoms): from 8 s (3×3×3 k-mesh, light settings) to 20 s (16 k-points, spin-polarised) on 4 vCPUs (AMD EPYC), summing to 41 s.", "Our DFT code, r²SCAN+rVV10 relaxation, 2 runs (16 atoms): 14 s (75 k-points, 4 steps) and 15 s (32 k-points, 7 steps) on 16 vCPUs (AMD EPYC).", "Our DFT code, r²SCAN+rVV10 single point with band energies, 3 runs (16 atoms, 75 k-points): from 14 s (bands at 25 k-points) to 37 s (bands at 156 k-points) on 16 vCPUs (AMD EPYC), summing to 70 s.", "Our DFT code, r²SCAN+rVV10 single point with density of states (16 atoms, 32 k-points, 256-point k-mesh for the density of states): 18 s on 16 vCPUs (AMD EPYC).", "Our DFT code, r²SCAN+rVV10+SOC single point with density of states (16 atoms, 32 k-points, 256-point k-mesh for the density of states): 3.6 min on 16 vCPUs (AMD EPYC).", "Our DFT code, r²SCAN+rVV10+SOC single point with band energies (16 atoms, 32 k-points, bands at 8 k-points): 20 s on 16 vCPUs (AMD EPYC).", "Together these used 97 vCPU-minutes."]}}